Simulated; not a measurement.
{"formula": "CaAc2H8", "space_group": "Immm", "property": "spin–orbit splittings at the band edges", "method": {"name": "r²SCAN with spin–orbit coupling", "program": "dft", "known_error": "In our tests on 11 semiconductors with no atom heavier than tellurium, r²SCAN's split-off energies were typically 5% under the measured ones (in Carrier and Wei, arXiv:cond-mat/0403409), while its gaps are usually too narrow, and its spin splittings have had only one test against measurement (Sakano et al., arXiv:1205.3005)."}, "notes": ["The bands, and so the gap, were made self-consistent with spin–orbit coupling, with no atom moved.", "The crystal has an inversion, which with time reversal keeps every level twofold, so no band's spins are split.", "Coordinates of k are in the reciprocal axes of the conventional cell.", "The remaining notes are on the crystal's structure and ground state.", "The gap in r²SCAN is typically 20 to 30% too narrow, by our tests."], "structure": {"cell": {"a": 4.177, "b": 5.468, "c": 12.39}, "sites": [["Ca", "2a", 0, 0, 0], ["Ac", "4i", 0, 0, 0.3251], ["H", "4h", 0, 0.2424, 0.5], ["H", "4j", 0.5, 0, 0.1954], ["H", "8l", 0, 0.2571, 0.1444]], "relaxed_in": "r²SCAN", "starting_structure": "a calculated one from the Alexandria database"}, "values": {"r²SCAN_gap_without_the_coupling_eV": 1.98, "r²SCAN_gap_with_the_coupling_eV": 1.97, "valence_top_at": "near k = (0, 0.19, 0.99)", "conduction_bottom_at": "near k = (0.37, 0, 0.99)", "valence_spin_splitting_meV": 0, "valence_spin_splitting_coefficient_α_eV_Å": 0, "conduction_spin_splitting_meV": 0, "conduction_spin_splitting_coefficient_α_eV_Å": 0}, "ground_state": {"method": "r²SCAN", "program": "dft", "energy_above_hull_meV_per_atom": 6, "magnetic_order": "none"}, "notes_on_the_results": {"notes": ["Without the coupling, neither edge is a threefold level that lies clear of the other bands, so no split-off energy is given."]}, "run_times": {"this_property": ["r²SCAN+SOC single point with band energies (11 atoms, 72 k-points, with a search for the band edges over many further k-points): 36 s on 16 vCPUs (AMD EPYC)."]}}